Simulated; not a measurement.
{"series": "Monolayers of SnS's type, with Si and Te above, X and Se below", "what_changes": "the element X", "about": "These values are gathered from the members' own records, and the series may have further members that aren't given here. A pair of members is compared in the methods that have both. The methods disagree on it if two put it in opposite orders, each by more than any stated margin, and it's otherwise too close to tell if one is within that margin. Signs are counted likewise. A percentage is null where the mean size is within the margin. Agreement between methods doesn't show that they're right.", "quantities": [{"quantity": "the size of the polarisation along x, in pC/m", "methods_and_checks": ["Plane-wave PAW DFT in VASP, for free-standing layers with static nuclei, each in its method's own structure. Any values in HSE06 or the RPA are instead single points on the r²SCAN+rVV10 structures. Each layer's type of structure is assumed, and it may never have been made in that form. The layer has two puckered planes, in a rectangular cell of 4 atoms. Its polar shift is the metals' along x (armchair), against the chalcogens that they face across the layer. The barrier is the top of the path over the polar form, with that form's lattice held. A free lattice could instead turn its polar axis by way of the form with the shift along the diagonal, which lies far lower. Polarisations, energies and gaps weren't checked against measurements. r²SCAN+rVV10's polar displacements are 21% off those measured in bulk crystals."], "members": [{"member": "SiGeSeTe (Si and Te above, Ge and Se below)", "note": "In r²SCAN+rVV10, r²SCAN, PBEsol and LDA another form lies lower. In r²SCAN+rVV10, PBEsol and LDA its energies are single points with 20×20 k-points, which is finer than in most cases. Its own record lists a doubt.", "r²SCAN+rVV10": 457.0, "r²SCAN": 479.0, "PBEsol": 327.0, "LDA": 329.0, "HSE06": 447.0}, {"member": "SnSiSeTe (Si and Te above, Sn and Se below)", "note": "In r²SCAN+rVV10, r²SCAN, PBEsol and LDA another form lies lower. In PBEsol and LDA its energies are single points with 20×20 k-points, which is finer than in most cases. Its own record lists a doubt.", "r²SCAN+rVV10": 391.0, "r²SCAN": 427.0, "PBEsol": 246.0, "LDA": 242.0, "HSE06": 386.0}], "agreement": {"margin": 2.0, "all methods": {"on_each_member's_sign": {"agree": 2, "disagree": 0}, "on_each_pair's_order": {"agree": 1, "disagree": 0}}, "r²SCAN against r²SCAN+rVV10": {"on_each_member's_sign": {"agree": 2, "disagree": 0}, "on_each_pair's_order": {"agree": 1, "disagree": 0}, "mean_difference": 29.0, "mean_absolute_difference_as_percent_of_the_mean_size": 6.8, "mean_absolute_difference_in_changes_between_members_as_percent_of_their_mean_size": 21.2}, "PBEsol against r²SCAN+rVV10": {"on_each_member's_sign": {"agree": 2, "disagree": 0}, "on_each_pair's_order": {"agree": 1, "disagree": 0}, "mean_difference": -138.0, "mean_absolute_difference_as_percent_of_the_mean_size": 32.4, "mean_absolute_difference_in_changes_between_members_as_percent_of_their_mean_size": 22.7}, "LDA against r²SCAN+rVV10": {"on_each_member's_sign": {"agree": 2, "disagree": 0}, "on_each_pair's_order": {"agree": 1, "disagree": 0}, "mean_difference": -138.0, "mean_absolute_difference_as_percent_of_the_mean_size": 32.7, "mean_absolute_difference_in_changes_between_members_as_percent_of_their_mean_size": 31.8}, "HSE06 against r²SCAN+rVV10": {"on_each_member's_sign": {"agree": 2, "disagree": 0}, "on_each_pair's_order": {"agree": 1, "disagree": 0}, "mean_difference": -7.5, "mean_absolute_difference_as_percent_of_the_mean_size": 1.8, "mean_absolute_difference_in_changes_between_members_as_percent_of_their_mean_size": 7.6}}}, {"quantity": "the barrier to uniform reversal with the lattice held, in meV per cell", "methods_and_checks": ["Plane-wave PAW DFT in VASP, for free-standing layers with static nuclei, each in its method's own structure. Any values in HSE06 or the RPA are instead single points on the r²SCAN+rVV10 structures. Each layer's type of structure is assumed, and it may never have been made in that form. The layer has two puckered planes, in a rectangular cell of 4 atoms. Its polar shift is the metals' along x (armchair), against the chalcogens that they face across the layer. The barrier is the top of the path over the polar form, with that form's lattice held. A free lattice could instead turn its polar axis by way of the form with the shift along the diagonal, which lies far lower. Polarisations, energies and gaps weren't checked against measurements. r²SCAN+rVV10's polar displacements are 21% off those measured in bulk crystals."], "members": [{"member": "SiGeSeTe (Si and Te above, Ge and Se below)", "note": "In r²SCAN+rVV10, r²SCAN, PBEsol and LDA another form lies lower. In r²SCAN+rVV10, PBEsol and LDA its energies are single points with 20×20 k-points, which is finer than in most cases. Its own record lists a doubt.", "r²SCAN+rVV10": 194.11, "r²SCAN": 286.69, "PBEsol": 20.03, "LDA": 18.01, "HSE06": 205.63}, {"member": "SnSiSeTe (Si and Te above, Sn and Se below)", "note": "In r²SCAN+rVV10, r²SCAN, PBEsol and LDA another form lies lower. In PBEsol and LDA its energies are single points with 20×20 k-points, which is finer than in most cases. Its own record lists a doubt.", "r²SCAN+rVV10": 128.49, "r²SCAN": 228.89, "PBEsol": 8.78, "LDA": 6.89, "HSE06": 137.74}], "agreement": {"margin": 0.5, "all methods": {"on_each_member's_sign": {"agree": 2, "disagree": 0}, "on_each_pair's_order": {"agree": 1, "disagree": 0}}, "r²SCAN against r²SCAN+rVV10": {"on_each_member's_sign": {"agree": 2, "disagree": 0}, "on_each_pair's_order": {"agree": 1, "disagree": 0}, "mean_difference": 96.5, "mean_absolute_difference_as_percent_of_the_mean_size": 59.8, "mean_absolute_difference_in_changes_between_members_as_percent_of_their_mean_size": 11.9}, "PBEsol against r²SCAN+rVV10": {"on_each_member's_sign": {"agree": 2, "disagree": 0}, "on_each_pair's_order": {"agree": 1, "disagree": 0}, "mean_difference": -147.0, "mean_absolute_difference_as_percent_of_the_mean_size": 91.1, "mean_absolute_difference_in_changes_between_members_as_percent_of_their_mean_size": 82.9}, "LDA against r²SCAN+rVV10": {"on_each_member's_sign": {"agree": 2, "disagree": 0}, "on_each_pair's_order": {"agree": 1, "disagree": 0}, "mean_difference": -149.0, "mean_absolute_difference_as_percent_of_the_mean_size": 92.3, "mean_absolute_difference_in_changes_between_members_as_percent_of_their_mean_size": 83.1}, "HSE06 against r²SCAN+rVV10": {"on_each_member's_sign": {"agree": 2, "disagree": 0}, "on_each_pair's_order": {"agree": 1, "disagree": 0}, "mean_difference": 10.4, "mean_absolute_difference_as_percent_of_the_mean_size": 6.4, "mean_absolute_difference_in_changes_between_members_as_percent_of_their_mean_size": 3.5}}}, {"quantity": "the energy with no polar shift over the polar form's, on that form's lattice, in meV per cell", "methods_and_checks": ["Plane-wave PAW DFT in VASP, for free-standing layers with static nuclei, each in its method's own structure. Any values in HSE06 or the RPA are instead single points on the r²SCAN+rVV10 structures. Each layer's type of structure is assumed, and it may never have been made in that form. The layer has two puckered planes, in a rectangular cell of 4 atoms. Its polar shift is the metals' along x (armchair), against the chalcogens that they face across the layer. The barrier is the top of the path over the polar form, with that form's lattice held. A free lattice could instead turn its polar axis by way of the form with the shift along the diagonal, which lies far lower. Polarisations, energies and gaps weren't checked against measurements. r²SCAN+rVV10's polar displacements are 21% off those measured in bulk crystals."], "members": [{"member": "SiGeSeTe (Si and Te above, Ge and Se below)", "note": "In r²SCAN+rVV10, r²SCAN, PBEsol and LDA another form lies lower. In r²SCAN+rVV10, PBEsol and LDA its energies are single points with 20×20 k-points, which is finer than in most cases. Its own record lists a doubt.", "r²SCAN+rVV10": 229.7, "r²SCAN": 339.96, "PBEsol": 30.96, "LDA": 28.43, "HSE06": 247.23}, {"member": "SnSiSeTe (Si and Te above, Sn and Se below)", "note": "In r²SCAN+rVV10, r²SCAN, PBEsol and LDA another form lies lower. In PBEsol and LDA its energies are single points with 20×20 k-points, which is finer than in most cases. Its own record lists a doubt.", "r²SCAN+rVV10": 150.01, "r²SCAN": 258.56, "PBEsol": 15.51, "LDA": 12.21, "HSE06": 170.77}], "agreement": {"margin": 0.5, "all methods": {"on_each_member's_sign": {"agree": 2, "disagree": 0}, "on_each_pair's_order": {"agree": 1, "disagree": 0}}, "r²SCAN against r²SCAN+rVV10": {"on_each_member's_sign": {"agree": 2, "disagree": 0}, "on_each_pair's_order": {"agree": 1, "disagree": 0}, "mean_difference": 109.0, "mean_absolute_difference_as_percent_of_the_mean_size": 57.6, "mean_absolute_difference_in_changes_between_members_as_percent_of_their_mean_size": 2.1}, "PBEsol against r²SCAN+rVV10": {"on_each_member's_sign": {"agree": 2, "disagree": 0}, "on_each_pair's_order": {"agree": 1, "disagree": 0}, "mean_difference": -167.0, "mean_absolute_difference_as_percent_of_the_mean_size": 87.8, "mean_absolute_difference_in_changes_between_members_as_percent_of_their_mean_size": 80.6}, "LDA against r²SCAN+rVV10": {"on_each_member's_sign": {"agree": 2, "disagree": 0}, "on_each_pair's_order": {"agree": 1, "disagree": 0}, "mean_difference": -170.0, "mean_absolute_difference_as_percent_of_the_mean_size": 89.3, "mean_absolute_difference_in_changes_between_members_as_percent_of_their_mean_size": 79.6}, "HSE06 against r²SCAN+rVV10": {"on_each_member's_sign": {"agree": 2, "disagree": 0}, "on_each_pair's_order": {"agree": 1, "disagree": 0}, "mean_difference": 19.1, "mean_absolute_difference_as_percent_of_the_mean_size": 10.1, "mean_absolute_difference_in_changes_between_members_as_percent_of_their_mean_size": 4.1}}}, {"quantity": "the polar shift along x, in Å", "methods_and_checks": ["Plane-wave PAW DFT in VASP, for free-standing layers with static nuclei, each in its method's own structure. Any values in HSE06 or the RPA are instead single points on the r²SCAN+rVV10 structures. Each layer's type of structure is assumed, and it may never have been made in that form. The layer has two puckered planes, in a rectangular cell of 4 atoms. Its polar shift is the metals' along x (armchair), against the chalcogens that they face across the layer. The barrier is the top of the path over the polar form, with that form's lattice held. A free lattice could instead turn its polar axis by way of the form with the shift along the diagonal, which lies far lower. Polarisations, energies and gaps weren't checked against measurements. r²SCAN+rVV10's polar displacements are 21% off those measured in bulk crystals."], "members": [{"member": "SiGeSeTe (Si and Te above, Ge and Se below)", "note": "In r²SCAN+rVV10, r²SCAN, PBEsol and LDA another form lies lower. In r²SCAN+rVV10, PBEsol and LDA its energies are single points with 20×20 k-points, which is finer than in most cases. Its own record lists a doubt.", "r²SCAN+rVV10": 0.418, "r²SCAN": 0.484, "PBEsol": 0.235, "LDA": 0.227}, {"member": "SnSiSeTe (Si and Te above, Sn and Se below)", "note": "In r²SCAN+rVV10, r²SCAN, PBEsol and LDA another form lies lower. In PBEsol and LDA its energies are single points with 20×20 k-points, which is finer than in most cases. Its own record lists a doubt.", "r²SCAN+rVV10": 0.386, "r²SCAN": 0.468, "PBEsol": 0.193, "LDA": 0.181}], "agreement": {"margin": 0.01, "all methods": {"on_each_member's_sign": {"agree": 2, "disagree": 0}, "on_each_pair's_order": {"agree": 1, "disagree": 0}}, "r²SCAN against r²SCAN+rVV10": {"on_each_member's_sign": {"agree": 2, "disagree": 0}, "on_each_pair's_order": {"agree": 1, "disagree": 0}, "mean_difference": 0.074, "mean_absolute_difference_as_percent_of_the_mean_size": 18.4, "mean_absolute_difference_in_changes_between_members_as_percent_of_their_mean_size": 50.0}, "PBEsol against r²SCAN+rVV10": {"on_each_member's_sign": {"agree": 2, "disagree": 0}, "on_each_pair's_order": {"agree": 1, "disagree": 0}, "mean_difference": -0.188, "mean_absolute_difference_as_percent_of_the_mean_size": 46.8, "mean_absolute_difference_in_changes_between_members_as_percent_of_their_mean_size": 31.3}, "LDA against r²SCAN+rVV10": {"on_each_member's_sign": {"agree": 2, "disagree": 0}, "on_each_pair's_order": {"agree": 1, "disagree": 0}, "mean_difference": -0.198, "mean_absolute_difference_as_percent_of_the_mean_size": 49.3, "mean_absolute_difference_in_changes_between_members_as_percent_of_their_mean_size": 43.8}}}, {"quantity": "the gap, in eV", "methods_and_checks": ["Plane-wave PAW DFT in VASP, for free-standing layers with static nuclei, each in its method's own structure. Any values in HSE06 or the RPA are instead single points on the r²SCAN+rVV10 structures. Each layer's type of structure is assumed, and it may never have been made in that form. The layer has two puckered planes, in a rectangular cell of 4 atoms. Its polar shift is the metals' along x (armchair), against the chalcogens that they face across the layer. The barrier is the top of the path over the polar form, with that form's lattice held. A free lattice could instead turn its polar axis by way of the form with the shift along the diagonal, which lies far lower. Polarisations, energies and gaps weren't checked against measurements. r²SCAN+rVV10's polar displacements are 21% off those measured in bulk crystals."], "members": [{"member": "SiGeSeTe (Si and Te above, Ge and Se below)", "note": "In r²SCAN+rVV10, r²SCAN, PBEsol and LDA another form lies lower. In r²SCAN+rVV10, PBEsol and LDA its energies are single points with 20×20 k-points, which is finer than in most cases. Its own record lists a doubt.", "r²SCAN+rVV10": 0.736, "r²SCAN": 0.85, "PBEsol": 0.251, "PBEsol with spin–orbit coupling": 0.212, "LDA": 0.203, "HSE06": 0.932}, {"member": "SnSiSeTe (Si and Te above, Sn and Se below)", "note": "In r²SCAN+rVV10, r²SCAN, PBEsol and LDA another form lies lower. In PBEsol and LDA its energies are single points with 20×20 k-points, which is finer than in most cases. Its own record lists a doubt.", "r²SCAN+rVV10": 0.583, "r²SCAN": 0.679, "PBEsol": 0.311, "PBEsol with spin–orbit coupling": 0.234, "LDA": 0.268, "HSE06": 0.795}], "agreement": {"margin": 0.02, "all methods": {"on_each_member's_sign": {"agree": 2, "disagree": 0}, "on_each_pair's_order": {"agree": 0, "disagree": 1}}, "r²SCAN against r²SCAN+rVV10": {"on_each_member's_sign": {"agree": 2, "disagree": 0}, "on_each_pair's_order": {"agree": 1, "disagree": 0}, "mean_difference": 0.105, "mean_absolute_difference_as_percent_of_the_mean_size": 15.9, "mean_absolute_difference_in_changes_between_members_as_percent_of_their_mean_size": 11.8}, "PBEsol against r²SCAN+rVV10": {"on_each_member's_sign": {"agree": 2, "disagree": 0}, "on_each_pair's_order": {"agree": 0, "disagree": 1}, "mean_difference": -0.378, "mean_absolute_difference_as_percent_of_the_mean_size": 57.4, "mean_absolute_difference_in_changes_between_members_as_percent_of_their_mean_size": 139.2}, "PBEsol with spin–orbit coupling against r²SCAN+rVV10": {"on_each_member's_sign": {"agree": 2, "disagree": 0}, "on_each_pair's_order": {"agree": 0, "disagree": 1}, "mean_difference": -0.436, "mean_absolute_difference_as_percent_of_the_mean_size": 66.2, "mean_absolute_difference_in_changes_between_members_as_percent_of_their_mean_size": 114.4}, "LDA against r²SCAN+rVV10": {"on_each_member's_sign": {"agree": 2, "disagree": 0}, "on_each_pair's_order": {"agree": 0, "disagree": 1}, "mean_difference": -0.424, "mean_absolute_difference_as_percent_of_the_mean_size": 64.3, "mean_absolute_difference_in_changes_between_members_as_percent_of_their_mean_size": 142.5}, "HSE06 against r²SCAN+rVV10": {"on_each_member's_sign": {"agree": 2, "disagree": 0}, "on_each_pair's_order": {"agree": 1, "disagree": 0}, "mean_difference": 0.204, "mean_absolute_difference_as_percent_of_the_mean_size": 30.9, "mean_absolute_difference_in_changes_between_members_as_percent_of_their_mean_size": 10.5}}}]}